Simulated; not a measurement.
{"formula": "Ca2LaUS6", "space_group": "R3", "property": "band gap", "method": {"name": "HSE06, without phonons or spin–orbit coupling", "program": "dft", "known_error": "We have no test on such magnets, and in our tests on four magnetic dioxides of actinides HSE06 missed the measured gap by 0.3 eV on average."}, "notes": ["Whether the gap is direct is judged in the zone of the magnetic cell, which is twice as large as the crystal's primitive cell and folds its bands.", "Spin–orbit coupling, which is left out, splits a partly filled f shell, and may change this gap markedly.", "The remaining notes are on the crystal's structure and ground state.", "A partly filled 5f shell has several states in r²SCAN, and a calculation can end in one that is up to 0.1 eV per atom above the lowest, with another gap and another ranking of the magnetic orders.", "The ground state's moments on uranium are the spins alone, without the orbital moments that spin–orbit coupling brings. The real moments on uranium, and their order, may be quite different, or they may vanish.", "r²SCAN puts the filled 5f levels of uranium too high and the empty ones too low, so the real gap may be much wider than r²SCAN's.", "r²SCAN+rVV10 can choose the wrong magnetic order, or give one to a crystal that really has none."], "values": {"band_gap_eV": 2.82, "gap_type": "direct", "least_direct_gap_eV": 2.82, "band_gap_with_spin_orbit_eV": null}, "structure": {"cell": {"a": 7.034, "c": 18.548}, "sites": [["Ca", "3a", 0, 0, 0], ["Ca", "3a", 0, 0, 0.4904], ["La", "3a", 0, 0, 0.2047], ["U", "3a", 0, 0, 0.6938], ["S", "9b", 0.0388, 0.3384, 0.7666], ["S", "9b", 0.0439, 0.6613, 0.2695]], "relaxed_in": "r²SCAN+rVV10", "starting_structure": "a calculated one from the Alexandria database"}, "ground_state": {"method": "r²SCAN+rVV10", "program": "dft", "energy_above_hull_meV_per_atom": 104, "band_gap_eV": 1.47, "band_gap_with_spin_orbit_eV": 1.22, "magnetic_order": "antiferromagnetic"}, "notes_on_the_results": {"notes": ["HSE06 with spin–orbit coupling isn't set up here for magnets. The change that the coupling makes in r²SCAN+rVV10 would leave a gap of 2.57 eV, but what it does to this partly filled shell there needn't hold in HSE06.", "The remaining notes are on the crystal's structure and ground state.", "The spins lie 7.0 Å or more apart and hardly couple, so they would be paramagnetic at all but the lowest temperatures."]}, "run_times": {"this_property": ["HSE06 single point with band energies (20 atoms, 16 k-points, bands at 3 k-points, spin-polarised): 6.8 min on 16 vCPUs (Intel Xeon).", "HSE06 single point with band energies (20 atoms, 16 k-points, bands at 3 k-points, spin-polarised): 2.4 min on 32 vCPUs (AMD EPYC).", "PBEsol+U single point, 2 runs (20 atoms, 4 k-points, spin-polarised): 11 to 14 s each on 4 vCPUs (Intel Xeon).", "PBEsol+U search for the lowest filling of the orbitals (20 atoms, 4 k-points, spin-polarised, light settings): 15 s on 4 vCPUs (Intel Xeon).", "Together these used 3.2 vCPU-hours."]}}